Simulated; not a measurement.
{"formula": "Ba4ZnO", "space_group": "Cmcm", "property": "relaxed structure and formation energy", "method": {"name": "r²SCAN", "program": "dft", "known_error": "On alloys and other crystals with few anions or none in our tests, it missed measured formation enthalpies by 0.05 eV per atom and volumes by 1.5% on average. Its competing phases and elements may have used one too. Put on one zero, their energies agreed within 0.13 meV per atom in nine of ten, but about one magnetic run in fifty ended in another state."}, "notes": ["The hull is built from a list of measured and predicted phases of these elements, in the same method. Most of those were relaxed by a learned potential and then loosely by DFT, which in a few left the potential's cell as it was.", "The states at the Fermi level are averaged over about 0.1 eV.", "A label such as Ba1 counts that element's sites, in the structure's order.", "The formation energy is relative to bcc Ba, hcp Zn and O₂ molecules.", "Our list of phases has no other structure of this formula, so none was compared."], "caution": "Some of these results are doubtful; see the notes after them.", "values": {"formation_energy_eV_per_atom": -0.957, "energy_above_hull_meV_per_atom": 48, "cohesive_energy_eV_per_atom": 3.03, "band_gap_eV": 0.0, "states_at_fermi_level_per_eV_per_atom": 0.57, "unenhanced_sommerfeld_coefficient_mJ_per_K2_per_mol_of_atoms": 1.35, "density_g_per_cm3": 3.89, "volume_Å3_per_atom": 44.87, "magnetic_order": "antiferromagnetic", "kind_of_order_is_decided_in_this_method": true, "net_moment_μB_per_formula_unit": 0.0, "dimensions_of_bonding": 3, "is_polar": false, "nearest_neighbours_Å": {"Ba–O": 2.5, "Ba–Zn": 3.48}, "neighbours": {"Ba1": "1 O at 2.52 Å and 2 Zn at 3.48 and 3.82 Å", "Ba2": "1 O at 2.50 Å and 2 Zn at 3.53 and 3.86 Å", "Zn": "8 Ba at 3.48 to 3.86 Å [triangular dodecahedron]", "O": "4 Ba (2 at 2.50 and 2 at 2.52 Å) [OBa₄ tetrahedron, angles 104 to 117°]"}, "shortest_distances_of_other_pairs_Å": {"Ba–Ba": 3.96}, "lowest_mixture_of_other_formulas": [{"formula": "Ba2O", "space_group": "Ibam", "share_of_atoms": 0.5, "formation_energy_eV_per_atom": -1.86, "structure_is_from": "our own calculations"}, {"formula": "Ba2Zn", "space_group": "I4/mmm", "share_of_atoms": 0.5, "formation_energy_eV_per_atom": -0.149, "structure_is_from": "the Materials Project"}], "energy_above_that_mixture_meV_per_atom": 48}, "structure": {"cell": {"a": 10.494, "b": 9.307, "c": 11.026}, "sites": [["Ba", "8f", 0, 0.2184, 0.0548], ["Ba", "8g", 0.1887, 0.5238, 0.25], ["Zn", "4c", 0, 0.8795, 0.25], ["O", "4c", 0, 0.359, 0.25]], "relaxed_in": "r²SCAN", "before_relaxation": {"source": "a calculated one from the Alexandria database", "space_group": "Cmcm", "cell": {"a": 10.603, "b": 9.453, "c": 10.935}, "sites": [["Ba", "8f", 0, 0.2185, 0.0517], ["Ba", "8g", 0.1915, 0.5218, 0.25], ["Zn", "4c", 0, 0.8834, 0.25], ["O", "4c", 0, 0.3615, 0.25]]}}, "notes_on_the_results": {"notes": ["DFT reaches this structure both by itself and after a learned potential has taken the relaxation's first steps. No distortion of lower symmetry was looked for, except any that an order of spins or orbitals brings, so the crystal may be unstable against one.", "Only some starts reach its moments, and DFT often gives such a metal moments that the real one lacks, so this one's may not be real.", "In its magnetic order, a distortion strains the crystal by up to 0.8% and shifts atoms by up to 0.09 Å, which is averaged out in the structure that is given."]}, "run_times": {"relaxation_and_ground_state": ["The learned potential PET-MAD, first guess at the structure, which DFT may not use (12 atoms): 12 s on 4 vCPUs (Intel Xeon).", "r²SCAN single point, 4 runs (12 atoms): from 9 s (72 k-points, light settings) to 75 s (64 k-points, spin-polarised, light settings) on 4 vCPUs (AMD EPYC), summing to 2.8 min.", "r²SCAN single point, 12 runs (spin-polarised, light settings): from 15 s to 91 s (both of those: 12 atoms, 72 k-points) on 16 vCPUs (AMD EPYC), summing to 7.7 min.", "r²SCAN relaxation, 12 runs: from 15 s (12 atoms, 72 k-points, 6 steps) to 9.3 min (24 atoms, 48 k-points, spin-polarised, 11 steps) on 16 vCPUs (AMD EPYC), summing to 39 min.", "r²SCAN single point with band energies (24 atoms, 128 k-points, bands at 169 k-points, spin-polarised): 5.0 min on 16 vCPUs (AMD EPYC).", "Together these used 14 vCPU-hours."]}}